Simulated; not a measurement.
{"formula": "Ba2Ag(PO4)2", "space_group": "C2/m", "property": "Bader charges", "method": {"name": "r²SCAN, with Bader's analysis of the density", "program": "our DFT code", "known_error": "In our tests on over 100 crystals, our DFT code's and VASP's mean charges of an element differed by 0.01 e in the median, and by about 0.3 e at most, in perchlorates, where our DFT code's match a calculation with all the electrons."}, "notes": ["Sites are numbered by element in the order of the structure's list, and are given only where an element's atoms differ by 0.05 e or more.", "A Bader charge is not an oxidation state: in a salt it's usually smaller, and in an alloy it also counts how the atoms share the space.", "Our own script averages the atoms' charges, and gives any maximum of the density on a bond between two like atoms of a non-metal or metalloid to those atoms.", "The remaining notes are on the crystal's structure and ground state.", "r²SCAN can choose the wrong magnetic order, or give one to a crystal that really has none."], "caution": "The crystal's structure or ground state is in some doubt; see the notes after the results.", "structure": {"cell": {"a": 12.289, "b": 5.302, "c": 6.878, "beta": 104.54}, "sites": [["Ag", "2a", 0, 0, 0], ["Ba", "4i", 0.3281, 0, 0.2878], ["P", "4i", 0.3589, 0, 0.7936], ["O", "4i", 0.242, 0, 0.6457], ["O", "4i", 0.4514, 0, 0.6829], ["O", "8j", 0.1348, 0.2649, 0.067]], "relaxed_in": "r²SCAN", "starting_structure": "a calculated one, made by putting other elements into a structure from the Materials Project or the Crystallography Open Database and relaxing it with the learned potential PET-OMat"}, "values": {"mean_charges_e": {"Ag": 1.06, "Ba": 1.69, "P": 3.85, "O": -1.52}, "charges_of_unlike_sites_e": {"O1": -1.57, "O2": -1.58, "O3": -1.46}, "mean_basin_volumes_Å3": {"Ag": 20.2, "Ba": 24.8, "P": 2.9, "O": 16.3}}, "ground_state": {"method": "r²SCAN", "program": "our DFT code", "energy_above_hull_meV_per_atom": 0, "magnetic_order": "antiferromagnetic"}, "notes_on_the_results": {"notes": ["The basins leave out 5% of the cell, where the density is under 0.001 electrons per bohr³.", "The remaining notes are on the crystal's structure and ground state.", "Without a U, the gap in r²SCAN of a compound with moments on an open d shell can be several times too narrow."]}, "run_times": {"this_property": ["Our DFT code, r²SCAN single point with Bader charges (26 atoms, 108 k-points, spin-polarised): 90 s on 16 vCPUs (AMD EPYC)."]}}